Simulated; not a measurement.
{"material": "amorphous SiO₂/largely crystalline HfO₂ with an oxide layer of 75% Ca and 25% Zr", "family": "dipole layers between amorphous silica and largely crystalline hafnia", "design": {"dopant": "Ca", "codopant": "Zr", "share": 25}, "added_cations_1e14_per_cm2": {"Ca": 5.44, "Zr": 1.81}, "method": "Learned potentials made this structure. NEP89 quenched the two films, and PET-MAD relaxed them, and then, with every mass set to 25 u, melted the middle of the stack at 5000 K, held it at 3200 K for 4.5 ps, cooled it to 1400 K in 9 ps and then to 100 K, and relaxed it. r²SCAN at 500 eV (PAW, Γ point, dipole correction) then relaxed it for up to 12 steps, towards 0.12 eV/Å. Atoms tagged 0 stayed where the potentials put them, and those tagged 2 moved as one body. The undoped stacks' and crystalline oxides' values were calculated beforehand in the DFT code, with the same PAW files. A threshold shift is the vacuum step of a blank, which is the same stack with a layer of HfO₂, less this stack's.", "check_against_measurements": "This method missed its check: for six elements, differences between mean shifts were 0.32 V off, where 0.25 was allowed and predicting no change gives 0.44. That supports a large change's direction, and not its size. The other quantities are unchecked. No measured shift was compared for Ca. No measured shift was compared for Zr.", "limits": "There is no silicon channel, gate metal or fixed charge, and the layer was put at the interface by hand. The potentials have no explicit long-range electrostatics. PET-MAD's energies favour large dipoles more than r²SCAN's do, so it probably exaggerates differences between layers. The slab's free faces can set its gap. The melt's height is fixed by an assumed volume for each oxide, which the added thickness mostly repeats.", "note": "This is one small glass. Its step scatters from glass to glass by 0.6 to 1.2 V, depending on the layer, so only the mean of many is a prediction. A state's shares are as the DFT code divides it among the atoms, and another division would give other shares.", "zero_of_the_shifts": "The blank only adds HfO₂ to HfO₂, which should shift nothing, yet its vacuum step lies 0.26 ± 0.05 V from that of the stack with no layer, for an unknown cause. So the zero of these shifts is unsure by about that much, and those from the blank were mostly more negative than the measured ones.", "threshold_shift_of_all_cells_V": {"mean": -0.646, "standard_error": 0.07, "cells": 127, "mean_from_the_stack_with_no_layer": -0.382}, "r2SCAN": {"vacuum_step_hafnia_less_silica_eV": -2.125, "slab_gap_eV": 3.105, "highest_filled_state_shares": {"Si": 0.03, "O": 0.95, "Hf": 0.0, "Zr": 0.0, "Ca": 0.02}, "lowest_empty_state_shares": {"Si": 0.0, "O": 0.39, "Hf": 0.61, "Zr": 0.0, "Ca": 0.0}, "threshold_shift_V": 0.617, "largest_force_left_eV_per_angstrom": 0.076, "dopants": {"Ca": {"effective_coordination_number": 4.37, "oxygen_bond_angstrom": 2.31, "share_of_its_oxygens_on_Si": 0.78, "share_of_its_oxygens_on_Hf": 0.39}, "Zr": {"effective_coordination_number": 5.9, "oxygen_bond_angstrom": 2.102, "share_of_its_oxygens_on_Si": 0.27, "share_of_its_oxygens_on_Hf": 0.82}}, "Si_O_Si_bridges": 38, "oxygens_on_one_Si": 20, "O_O_bonds": 0}, "structure_from_the_learned_potentials": {"cell_angstrom": [10.5, 10.5, 29.0], "elements": "Si O O O O O O Si O Si O O Si O Si Si O O O O O O O Si O Si Si Si O Si O O Si O Si O O O Si Si O O O O O O Si Si O O O O O O Si Si O O O O O Si Si O O O O Si O Si O Si O Hf Hf O Hf Hf Hf O O Hf Hf O O Hf Hf O Hf O O O O O O O Hf O Hf Hf O O O Hf O O O O O O Hf O O Hf O O O Hf O O O Hf O O O Hf O Hf O O O O O O O Hf Hf O Hf Hf O O O O Zr O O O Zr Ca O Ca O O O O O Ca Ca O Ca Ca", "tags": "000101010101000101100110101010011100000101101001111000110010110010111110122221212221221211212122211112212211221111111222222112211121212112212111111111111111111111", "positions_angstrom": [[4.192, 7.309, 6.38], [10.113, 2.678, 7.056], [5.676, 0.878, 5.258], [4.325, 4.482, 12.214], [7.445, 2.252, 6.764], [4.563, 10.15, 14.977], [2.158, 2.069, 6.535], [4.341, 8.577, 14.514], [2.629, 6.923, 6.153], [3.854, 1.117, 15.018], [1.363, 6.406, 8.481], [2.286, 5.507, 10.771], [7.486, 5.762, 8.715], [6.693, 7.176, 8.602], [5.198, 10.013, 6.077], [8.603, 0.263, 9.95], [8.448, 8.192, 6.514], [7.884, 5.148, 10.166], [1.704, 6.322, 15.24], [10.499, 6.681, 6.113], [5.989, 3.708, 5.39], [3.765, 3.378, 10.038], [1.909, 8.123, 10.448], [3.377, 1.341, 7.33], [2.765, 8.434, 14.022], [1.363, 6.176, 6.853], [9.823, 3.834, 13.39], [5.959, 2.256, 6.141], [6.401, 5.307, 15.129], [1.162, 3.162, 7.216], [6.44, 9.789, 7.099], [8.231, 9.253, 13.582], [1.343, 6.702, 10.083], [9.932, 0.082, 10.77], [8.837, 1.728, 7.361], [5.156, 6.067, 6.021], [8.263, 9.516, 8.917], [6.666, 4.734, 7.761], [5.213, 7.354, 9.218], [8.986, 5.916, 11.228], [4.788, 8.552, 5.474], [1.442, 8.731, 16.32], [4.789, 5.897, 9.931], [4.737, 2.256, 7.241], [7.329, 0.566, 10.919], [1.644, 3.34, 8.772], [6.424, 5.077, 6.167], [7.251, 3.996, 14.744], [8.676, 4.622, 14.299], [5.486, 8.13, 13.518], [8.069, 6.887, 12.076], [8.926, 6.031, 8.031], [8.643, 1.626, 8.969], [3.774, 10.405, 6.747], [4.631, 3.654, 13.563], [9.334, 9.213, 14.699], [4.245, 7.67, 7.978], [7.83, 5.786, 5.666], [5.126, 8.562, 10.26], [1.404, 4.589, 6.53], [4.193, 1.871, 16.431], [1.499, 7.879, 14.901], [8.938, 6.659, 6.521], [8.978, 0.225, 6.749], [9.321, 2.357, 13.025], [2.813, 1.052, 8.828], [10.271, 6.556, 10.513], [2.467, 2.39, 9.832], [2.264, 0.819, 14.885], [3.775, 4.874, 10.713], [3.924, 4.451, 14.809], [8.029, 9.513, 7.306], [7.852, 9.905, 19.998], [9.507, 1.577, 23.315], [4.259, 9.41, 22.214], [0.76, 7.971, 23.738], [6.008, 1.575, 23.316], [0.956, 0.528, 16.333], [9.507, 6.826, 23.314], [6.161, 9.445, 18.034], [2.509, 8.294, 21.922], [7.757, 9.413, 22.217], [2.508, 6.823, 23.311], [4.311, 4.414, 20.026], [0.755, 5.531, 23.681], [0.758, 4.16, 22.212], [9.277, 5.775, 19.63], [7.753, 5.533, 23.687], [2.528, 0.866, 19.737], [0.734, 9.594, 20.091], [7.759, 2.725, 23.741], [2.51, 2.795, 18.749], [6.008, 3.046, 21.926], [10.026, 10.148, 17.81], [7.759, 7.975, 23.742], [4.257, 7.972, 23.74], [7.756, 4.163, 22.215], [7.563, 6.981, 19.656], [7.784, 8.26, 17.858], [5.93, 0.199, 19.593], [2.188, 7.309, 18.944], [2.508, 3.043, 21.92], [4.256, 2.722, 23.74], [0.838, 8.568, 18.303], [7.753, 0.284, 23.69], [9.496, 0.324, 21.73], [9.269, 4.57, 18.034], [3.603, 4.627, 17.281], [0.76, 2.722, 23.739], [2.503, 0.319, 21.729], [2.654, 5.398, 19.087], [10.092, 0.126, 14.966], [4.577, 6.573, 18.575], [4.492, 2.874, 18.152], [0.07, 8.189, 14.2], [1.999, 1.644, 11.143], [0.833, 2.506, 16.603], [0.758, 9.41, 22.213], [9.507, 8.298, 21.926], [6.003, 0.323, 21.73], [0.755, 0.281, 23.682], [4.258, 4.161, 22.213], [2.504, 5.569, 21.728], [8.633, 8.522, 16.024], [1.279, 4.949, 17.576], [6.008, 6.824, 23.314], [6.002, 5.572, 21.728], [6.016, 5.662, 19.627], [7.481, 2.971, 15.949], [2.237, 10.396, 17.995], [4.258, 0.281, 23.685], [6.008, 4.394, 17.942], [6.009, 8.296, 21.926], [4.385, 1.61, 19.753], [9.496, 5.573, 21.729], [7.719, 3.243, 17.884], [9.632, 0.412, 19.642], [9.508, 3.048, 21.926], [2.508, 1.574, 23.313], [5.08, 5.861, 16.519], [4.258, 5.53, 23.684], [0.682, 1.72, 19.978], [7.698, 4.372, 20.039], [0.694, 4.703, 20.024], [1.929, 4.434, 15.694], [9.734, 7.429, 18.518], [0.749, 3.926, 14.121], [9.6, 4.592, 11.958], [0.443, 3.225, 18.483], [4.005, 8.68, 17.937], [4.21, 9.646, 20.052], [6.873, 8.959, 11.794], [4.192, 2.084, 13.729], [9.141, 2.05, 18.602], [4.372, 7.633, 15.885], [6.78, 6.817, 17.137], [6.393, 1.833, 18.446], [7.716, 2.696, 11.448], [7.482, 7.131, 14.239], [6.32, 3.432, 13.496], [3.165, 9.75, 10.334], [0.389, 0.814, 12.55]]}, "structure_after_r2SCAN": {"cell_angstrom": [10.5, 10.5, 29.0], "elements": "Si O O O O O O Si O Si O O Si O Si Si O O O O O O O Si O Si Si Si O Si O O Si O Si O O O Si Si O O O O O O Si Si O O O O O O Si Si O O O O O Si Si O O O O Si O Si O Si O Hf Hf O Hf Hf Hf O O Hf Hf O O Hf Hf O Hf O O O O O O O Hf O Hf Hf O O O Hf O O O O O O Hf O O Hf O O O Hf O O O Hf O O O Hf O Hf O O O O O O O Hf Hf O Hf Hf O O O O Zr O O O Zr Ca O Ca O O O O O Ca Ca O Ca Ca", "tags": "000101010101000101100110101010011100000101101001111000110010110010111110122221212221221211212122211112212211221111111222222112211121212112212111111111111111111111", "positions_angstrom": [[4.192, 7.309, 6.38], [10.113, 2.678, 7.056], [5.676, 0.878, 5.258], [4.311, 4.608, 12.188], [7.445, 2.252, 6.764], [4.559, 10.36, 14.98], [2.158, 2.069, 6.535], [4.332, 8.808, 14.45], [2.629, 6.923, 6.153], [3.854, 1.327, 15.005], [1.363, 6.406, 8.481], [2.244, 5.509, 10.757], [7.486, 5.762, 8.715], [6.693, 7.176, 8.602], [5.198, 10.013, 6.077], [8.63, 0.266, 9.936], [8.448, 8.192, 6.514], [7.88, 5.176, 10.175], [1.748, 6.553, 15.113], [10.499, 6.681, 6.113], [5.989, 3.708, 5.39], [3.765, 3.397, 10.046], [1.925, 8.122, 10.465], [3.377, 1.341, 7.33], [2.759, 8.711, 13.929], [1.363, 6.176, 6.853], [9.888, 3.924, 13.339], [5.959, 2.256, 6.141], [6.495, 5.513, 15.125], [1.162, 3.162, 7.216], [6.44, 9.789, 7.099], [8.237, 9.415, 13.494], [1.329, 6.723, 10.071], [9.975, 0.086, 10.724], [8.837, 1.728, 7.361], [5.156, 6.067, 6.021], [8.263, 9.516, 8.917], [6.666, 4.734, 7.761], [5.213, 7.354, 9.218], [8.978, 5.989, 11.207], [4.788, 8.552, 5.474], [1.434, 8.952, 16.241], [4.765, 5.905, 9.898], [4.737, 2.256, 7.241], [7.376, 0.606, 10.912], [1.644, 3.34, 8.772], [6.424, 5.077, 6.167], [7.292, 4.177, 14.703], [8.76, 4.696, 14.282], [5.483, 8.353, 13.469], [8.058, 6.946, 12.07], [8.926, 6.031, 8.031], [8.643, 1.626, 8.969], [3.774, 10.405, 6.747], [4.677, 3.83, 13.535], [9.325, 9.411, 14.626], [4.245, 7.67, 7.978], [7.83, 5.786, 5.666], [5.132, 8.567, 10.253], [1.404, 4.589, 6.53], [4.171, 2.099, 16.41], [1.511, 8.114, 14.815], [8.938, 6.659, 6.521], [8.978, 0.225, 6.749], [9.414, 2.442, 12.97], [2.813, 1.052, 8.828], [10.247, 6.64, 10.483], [2.476, 2.4, 9.83], [2.266, 1.051, 14.843], [3.741, 4.907, 10.686], [4.0, 4.66, 14.785], [8.029, 9.513, 7.306], [7.796, 10.203, 19.91], [9.444, 1.899, 23.216], [4.196, 9.732, 22.115], [0.698, 8.294, 23.64], [5.945, 1.897, 23.217], [0.914, 0.798, 16.25], [9.444, 7.148, 23.215], [6.108, 9.742, 17.945], [2.446, 8.616, 21.823], [7.694, 9.735, 22.118], [2.446, 7.145, 23.212], [4.262, 4.708, 19.938], [0.692, 5.853, 23.582], [0.695, 4.482, 22.114], [9.232, 6.066, 19.53], [7.69, 5.855, 23.589], [2.453, 1.152, 19.634], [0.688, 9.898, 19.993], [7.696, 3.048, 23.642], [2.456, 3.079, 18.674], [5.946, 3.368, 21.827], [9.976, 10.428, 17.715], [7.697, 8.297, 23.643], [4.195, 8.294, 23.641], [7.694, 4.485, 22.117], [7.508, 7.284, 19.572], [7.728, 8.547, 17.786], [5.867, 0.483, 19.499], [2.116, 7.592, 18.877], [2.446, 3.365, 21.822], [4.193, 3.044, 23.641], [0.79, 8.847, 18.207], [7.69, 0.606, 23.591], [9.433, 0.646, 21.632], [9.216, 4.866, 17.94], [3.564, 4.887, 17.205], [0.698, 3.044, 23.64], [2.441, 0.641, 21.63], [2.609, 5.693, 18.986], [10.084, 0.323, 14.882], [4.496, 6.842, 18.472], [4.443, 3.16, 18.104], [0.072, 8.401, 14.127], [2.019, 1.663, 11.148], [0.788, 2.768, 16.527], [0.696, 9.732, 22.114], [9.444, 8.62, 21.827], [5.941, 0.645, 21.631], [0.692, 0.603, 23.584], [4.195, 4.483, 22.114], [2.442, 5.891, 21.63], [8.625, 8.745, 15.958], [1.241, 5.223, 17.47], [5.946, 7.146, 23.216], [5.939, 5.894, 21.629], [5.96, 5.975, 19.522], [7.433, 3.147, 15.919], [2.177, 10.67, 17.894], [4.196, 0.603, 23.586], [5.964, 4.687, 17.858], [5.946, 8.619, 21.828], [4.313, 1.883, 19.683], [9.433, 5.895, 21.63], [7.67, 3.529, 17.827], [9.577, 0.704, 19.537], [9.445, 3.37, 21.827], [2.446, 1.896, 23.214], [5.06, 6.08, 16.405], [4.195, 5.852, 23.585], [0.617, 2.017, 19.884], [7.639, 4.68, 19.946], [0.628, 5.005, 19.928], [1.944, 4.676, 15.61], [9.683, 7.724, 18.453], [0.829, 4.086, 14.035], [9.618, 4.673, 11.918], [0.394, 3.513, 18.38], [3.964, 8.952, 17.816], [4.145, 9.928, 19.953], [6.882, 9.021, 11.704], [4.245, 2.269, 13.725], [9.097, 2.336, 18.504], [4.324, 7.847, 15.796], [6.708, 7.12, 17.07], [6.346, 2.148, 18.437], [7.843, 2.757, 11.344], [7.488, 7.344, 14.2], [6.356, 3.645, 13.457], [3.181, 9.735, 10.29], [0.418, 0.827, 12.506]]}, "run_times": ["melt and quench of 2 cells with the learned potential PET-MAD, 64 runs (162 atoms): 1,955 to 5,903 s each on 4 vCPUs (AMD EPYC, Intel Xeon).", "r²SCAN relaxation, 127 runs (162 atoms): 81 to 926 s each on 16 vCPUs (AMD EPYC, Intel Xeon).", "HSE06 single point, 4 runs (162 atoms): 489 to 983 s each on 16 vCPUs (AMD EPYC, Intel Xeon)."]}